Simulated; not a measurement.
{"formula": "Rh2CoGa", "space_group": "P4/mmm", "property": "relaxed structure and formation energy", "method": {"name": "r²SCAN", "program": "dft", "known_error": "On magnetic metals in our tests, it missed measured formation enthalpies by 0.08 eV per atom and volumes by 2% on average. Its competing phases and elements may have used any of our builds. Put on one zero, their energies agreed within 0.13 meV per atom in nine of ten, but about one magnetic run in fifty ended in another state."}, "notes": ["A learned potential took the relaxation's first steps, and DFT finished it. No distortion of lower symmetry was looked for, except any that an order of spins or orbitals brings, so the crystal may be unstable against one.", "The hull is built from a list of measured and predicted phases of these elements, in the same method. Most of those were relaxed by a learned potential and then loosely by DFT, which in a few left the potential's cell as it was.", "In our tests the cohesive energies of 22 transition metals missed by 0.4 eV per atom on average, and a compound carries its elements' errors in proportion.", "The states at the Fermi level are averaged over about 0.1 eV.", "The formation energy is relative to fcc Rh, ferromagnetic fcc Co (lower in r²SCAN than its usual form) and α-Ga.", "r²SCAN puts the magnetic metals Cr, Fe and Co too low in energy beside many of their compounds, so one that has been made can seem unstable, most of all where that element is among its competing phases. In our tests, the formation energies of CoSb, Co₂P, Zr₂Co, HfCo₂, FeGe, FeSi and Cr₃Si lay about 0.1 to 0.2 eV per atom above measured ones, but those of Pt's alloys with Cr or Fe (CrPt₃, FePt, FePt₃ and Fe₃Pt) lay about as far below.", "r²SCAN can give a metal moments that are too large, or that the real one lacks, and can choose the wrong order."], "values": {"formation_energy_eV_per_atom": -0.345, "energy_above_hull_meV_per_atom": 48, "cohesive_energy_eV_per_atom": 4.96, "band_gap_eV": 0.0, "states_at_fermi_level_per_eV_per_atom": 0.59, "unenhanced_sommerfeld_coefficient_mJ_per_K2_per_mol_of_atoms": 1.39, "density_g_per_cm3": 10.55, "volume_Å3_per_atom": 13.16, "magnetic_order": "ferromagnetic", "kind_of_order_is_decided_in_this_method": true, "net_moment_μB_per_formula_unit": 3.13, "dimensions_of_bonding": 3, "is_polar": false, "nearest_neighbours_Å": {"Rh–Ga": 2.56, "Rh–Co": 2.59}, "neighbours": {"Rh": "4 Ga at 2.56 Å, 4 Co at 2.59 Å and 6 Rh (4 at 2.94, 1 at 3.00 and 1 at 3.09 Å)", "Co": "8 Rh at 2.59 Å and 4 Co at 2.94 Å", "Ga": "8 Rh at 2.56 Å and 4 Ga at 2.94 Å"}, "shortest_distances_of_other_pairs_Å": {"Co–Ga": 3.05}, "lowest_mixture_of_other_formulas": [{"formula": "CoRh6Ga5", "space_group": "Immm", "share_of_atoms": 0.6, "formation_energy_eV_per_atom": -0.639, "structure_is_from": "Alexandria"}, {"formula": "Co7Rh6", "space_group": "R-3m", "share_of_atoms": 0.371, "formation_energy_eV_per_atom": -0.029, "structure_is_from": "our own calculations"}, {"formula": "Rh", "share_of_atoms": 0.029}], "energy_above_that_mixture_meV_per_atom": 48}, "structure": {"cell": {"a": 2.94, "c": 6.092}, "sites": [["Rh", "2g", 0, 0, 0.254], ["Co", "1c", 0.5, 0.5, 0], ["Ga", "1d", 0.5, 0.5, 0.5]], "relaxed_in": "r²SCAN", "before_relaxation": {"source": "a calculated one from the Alexandria database", "space_group": "P4/mmm", "cell": {"a": 2.937, "c": 6.253}, "sites": [["Rh", "2g", 0, 0, 0.2542], ["Co", "1c", 0.5, 0.5, 0], ["Ga", "1d", 0.5, 0.5, 0.5]]}}, "notes_on_the_results": {"notes": ["Another structure of this formula, one built by analogy with a form of Rh₂NiGa, in space group Fm-3m, lies 24 meV per atom below the crystal. That structure has a formation energy of −0.370 eV per atom and 13.1 Å³ per atom, and is listed with 4 atoms in its primitive cell. On its own mesh of k-points, that structure's gap is zero in r²SCAN."]}, "run_times": {"relaxation_and_ground_state": ["The learned potential PET-OMat, first guess at the structure, which DFT may not use (4 atoms): 15 s on 4 vCPUs (AMD EPYC).", "r²SCAN single point, 11 runs: from 5 s (4 atoms, 576 k-points, light settings) to 52 s (8 atoms, 864 k-points, spin-polarised) on 4 vCPUs (Intel Xeon), summing to 2.9 min.", "r²SCAN single point (16 atoms, 192 k-points, spin-polarised, light settings): 47 s on 16 vCPUs (Intel Xeon).", "r²SCAN relaxation (4 atoms, 648 k-points, spin-polarised, 7 steps): 35 s on 4 vCPUs (Intel Xeon).", "r²SCAN relaxation, 3 runs (spin-polarised, 5 steps): from 13 s (8 atoms, 507 k-points) to 28 s (4 atoms, 4,046 k-points) on 16 vCPUs (Intel Xeon), summing to 58 s.", "r²SCAN single point, 2 runs (8 atoms, 288 k-points, spin-polarised, light settings): 50 s to 2.4 min each on 4 vCPUs (Intel Xeon).", "r²SCAN single point (16 atoms, 150 k-points, spin-polarised, light settings): 13 s on 16 vCPUs (AMD EPYC).", "r²SCAN single point with band energies (4 atoms, 4,046 k-points, bands at 364 k-points, spin-polarised): 20 s on 16 vCPUs (Intel Xeon).", "Together these used 64 vCPU-minutes."]}}